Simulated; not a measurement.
{"series": "Loss of Br from MBr6 as a radical, in the gas", "what_changes": "the central atom, M", "about": "These values are gathered from the members' own records, and the series may have further members that aren't given here. A pair of members is compared in the methods that have both. The methods disagree on it if two put it in opposite orders, each by more than any stated margin, and it's otherwise too close to tell if one is within that margin. Signs are counted likewise. A percentage is null where the mean size is within the margin. Agreement between methods doesn't show that they're right.", "quantities": [{"quantity": "the reaction's enthalpy at 298 K, in kJ/mol", "methods_and_checks": ["Single points, in Gaussian bases, on PBE0-D3(BJ) structures, with shared vibrational and spin–orbit terms. CCSD(T) is in a triple-zeta basis, with MP2's correction to quadruple zeta. A member may never have been made. The check that follows covers only the members that are marked as within it. On 30 measured transition metals' bond enthalpies (nearly all to F, Cl or methyl, and none of them to Zr or Hf), ωB97M-V is off by a mean of 18 kJ/mol (4.8%), and passes the marks that were set beforehand."], "members": [{"member": "WBr6", "note": "It's within the check. ωB97M-V's reaction energy is 34 kJ/mol below CCSD(T)'s 149 (both electronic), so the main value is unsure. WBr5 has a degenerate ground state, whose spin–orbit lowering (about 14 kJ/mol to first order) is treated only roughly, and may be missed in part or wholly. Every method shares that error.", "ωB97M-V": 88.9, "PBE0-D3(BJ)": 137.0, "r²SCAN-D4": 161.9, "ωB97M(2)": 131.9, "CCSD(T)": 122.5}, {"member": "ReBr6", "note": "It's within the check. ωB97M-V's reaction energy is 38 kJ/mol below CCSD(T)'s 55 (both electronic), so the main value is unsure. ReBr6 has a degenerate ground state, whose spin–orbit lowering (about 16 kJ/mol to first order) is treated only roughly, and may be missed in part or wholly. Every method shares that error. The DFT code warned of ReBr6 in CCSD(T) (reference not lowest), so that method's value is less sure.", "ωB97M-V": 9.0, "PBE0-D3(BJ)": 61.8, "r²SCAN-D4": 98.5, "ωB97M(2)": 61.5, "CCSD(T)": 47.0}], "agreement": {"margin": 4.0, "all methods": {"on_each_member's_sign": {"agree": 2, "disagree": 0}, "on_each_pair's_order": {"agree": 1, "disagree": 0}}, "PBE0-D3(BJ) against ωB97M-V": {"on_each_member's_sign": {"agree": 2, "disagree": 0}, "on_each_pair's_order": {"agree": 1, "disagree": 0}, "mean_difference": 50.4, "mean_absolute_difference_as_percent_of_the_mean_size": 103.1, "mean_absolute_difference_in_changes_between_members_as_percent_of_their_mean_size": 5.9}, "r²SCAN-D4 against ωB97M-V": {"on_each_member's_sign": {"agree": 2, "disagree": 0}, "on_each_pair's_order": {"agree": 1, "disagree": 0}, "mean_difference": 81.2, "mean_absolute_difference_as_percent_of_the_mean_size": 166.0, "mean_absolute_difference_in_changes_between_members_as_percent_of_their_mean_size": 20.7}, "ωB97M(2) against ωB97M-V": {"on_each_member's_sign": {"agree": 2, "disagree": 0}, "on_each_pair's_order": {"agree": 1, "disagree": 0}, "mean_difference": 47.8, "mean_absolute_difference_as_percent_of_the_mean_size": 97.5, "mean_absolute_difference_in_changes_between_members_as_percent_of_their_mean_size": 11.9}, "CCSD(T) against ωB97M-V": {"on_each_member's_sign": {"agree": 2, "disagree": 0}, "on_each_pair's_order": {"agree": 1, "disagree": 0}, "mean_difference": 35.8, "mean_absolute_difference_as_percent_of_the_mean_size": 73.1, "mean_absolute_difference_in_changes_between_members_as_percent_of_their_mean_size": 5.5}}}, {"quantity": "the length of the bond that breaks, in Å", "methods_and_checks": ["Relaxed in PBE0-D3(BJ), in the DFT code. On 33 measured gas-phase bond lengths, PBE0-D3(BJ) is off by a mean of 0.009 Å (0.5%), and passes the marks that were set beforehand."], "members": [{"member": "WBr6", "PBE0-D3(BJ)": 2.446}, {"member": "ReBr6", "PBE0-D3(BJ)": 2.433}]}]}